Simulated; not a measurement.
{"formula": "Sc2Pd4Au3", "space_group": "C2/m", "property": "optical response and colour of a metal", "method": {"name": "r²SCAN", "program": "dft", "known_error": "In our tests on 21 metals, its reflectance near 633 nm missed the measured one by 4 percentage points in the median, but by 19 to 28 in copper, TiN and AuAl₂, and in an earlier test by 38 in VN."}, "notes": ["The spectrum is that of independent particles, without local fields or spin–orbit coupling. The free electrons' damping isn't calculated, but taken as 0.1 eV. The transitions between bands are smeared by 0.1 eV, and their lifetimes, which would smooth peaks and dips, are left out.", "A reflectance is a flat surface's at normal incidence, and the colour is that of its mirror reflection in daylight. They and ε are means over polarisations. The film is free-standing and has that mean ε, and the sunlight is AM1.5G. The sphere is far smaller than the wavelength, and a value for a range is a mean over photon energy. The dip is the lowest clear local minimum from 390 to 750 nm, and its place is only rough.", "r²SCAN puts the filled d bands of Au too high, so any transitions from them begin too low, in a true metal by some tenths of an eV.", "The lowest plasmon is taken as the first energy at which ε₁ rises through zero with an ε₂ under 2, or under 5 if that zero is sharp. The strongest peak of energy loss can lie far higher. Over 8 eV ε₁ often grazes zero, so the plasmon can be many eV wide, and another zero could have counted. Its energy hasn't been tested against measurement."], "structure": {"cell": {"a": 8.964, "b": 4.089, "c": 8.528, "beta": 107.06}, "sites": [["Sc", "4i", 0.3306, 0, 0.7795], ["Pd", "4i", -0.0001, 0, 0.6719], ["Pd", "4i", 0.3335, 0, 0.1069], ["Au", "2a", 0, 0, 0], ["Au", "4i", 0.3364, 0, 0.4438]], "relaxed_in": "r²SCAN", "starting_structure": "a calculated one from the Alexandria database"}, "values": {"unscreened_plasma_energy_of_free_electrons_eV": 3.92, "least_unscreened_plasma_energy_over_polarisations_eV": 3.41, "polarisation_of_plasmon_and_onset": "in the direction in which the crystal conducts best", "lowest_plasmon_eV": 9.69, "interband_onset_eV": null, "reflectance_percent": {"450 nm": 51, "550 nm": 51, "633 nm": 49, "650 nm": 49}, "permittivity_at_633_nm": {"ε1": 6.5, "ε2": 19}, "dip_in_reflectance": {"wavelength_nm": 670, "reflectance_percent": 48}, "interband_ε2": {"0.5 eV": 59, "0.75 eV": 30, "1 eV": 28, "1.25 eV": 23, "1.5 eV": 20, "2 eV": 19, "3 eV": 16, "5 eV": 6.7}, "colour_CIELAB": {"L*": 76, "a*": -1, "b*": 0, "C*": 1}, "sunlight_absorbed_by_an_opaque_piece_percent": 45, "daylight_through_a_10_nm_film_percent": 22, "width_of_hyperbolic_range_eV": 0.0, "absorption_of_a_small_sphere_in_water_um2_per_um3": {"400 to 700 nm": 13, "700 to 1350 nm": 5.9}, "mean_interband_ε2_from_800_to_2500_nm": 29}, "ground_state": {"method": "r²SCAN", "program": "dft", "energy_above_hull_meV_per_atom": 44, "magnetic_order": "none"}, "notes_on_the_results": {"notes": ["The free electrons' plasma energy is 3.92 eV (4.6 at 4° from a, 3.7 along b and 3.4 nearly perpendicular to the ab plane). The plasmon is given for light polarised in the direction in which the crystal conducts best. That polarisation's ε₁ first rises through zero at 1.59 eV, but with an ε₂ of 19 that is too damped to count as a plasmon. The lowest zero that is sharp, or has little loss, is the plasmon at 9.69 eV.", "For light polarised in the direction in which the crystal conducts best, the ε₂ of the transitions between bands is already over 1 at 0.3 eV, the lowest energy that is looked at, so no onset is given. A clear window, in which it stays under 1 just above the plasmon, is looked for only where the plasmon lies under 5 eV.", "At 633 nm, depending on the polarisation, the reflectance runs from 48 to 51%, a contrast of 3 points.", "The absorption of a small sphere of it in water has no strong, clear peak between 0.5 and 5 eV, but rises to 76 μm² per μm³ by 5 eV. The sphere's plasmon needs ε₁ near −3.5 and a small ε₂.", "From 0.70 eV to 1.66 eV, ε₁ is negative for one polarisation and positive for another, and that is the widest of several such stretches. But to count as hyperbolic it has to be larger in size than ε₂ in both, and no such range is 0.05 eV wide. Within that stretch it comes nearest at 1.09 eV, where ε is −14 + 36i at 16° from a and 9.8 + 24i at 33° from c."]}, "run_times": {"this_property": ["r²SCAN single point with independent-particle optics (9 atoms, 480 k-points, 240-point k-mesh for the optics, 152 bands, k·p interpolation between the k-points): 49 s on 16 vCPUs (AMD EPYC)."]}}